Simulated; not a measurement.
{"formula": "Li2Cu2O(SO4)2", "space_group": "P4_2", "property": "refractive index and optical absorption", "method": {"name": "r²SCAN by independent particles, moved to HSE06's gap, without excitons, local fields, phonons or spin–orbit coupling", "program": "dft", "known_error": "We have no test on magnets, and in our tests on 54 other crystals with direct gaps over 1.2 eV, it missed the refractive index measured below the gap by 3% on average."}, "notes": ["The onsets share the error of HSE06's gap. In our tests on nine magnetic oxides of copper, HSE06's gap was always wider than the measured one, by 1.4 eV on average.", "The remaining notes are on the crystal's structure and ground state.", "r²SCAN can choose the wrong magnetic order, or give one to a crystal that really has none."], "caution": "Some of these results are doubtful; see the notes after them.", "structure": {"cell": {"a": 8.313, "c": 5.072}, "sites": [["Li", "2a", 0, 0, 0], ["Li", "2c", 0, 0.5, 0.2257], ["Cu", "4d", 0.338, 0.4348, 0.2338], ["S", "4d", 0.18, 0.2741, 0.7377], ["O", "2b", 0.5, 0.5, 0.4856], ["O", "4d", 0.0398, 0.1658, 0.7507], ["O", "4d", 0.1698, 0.3657, 0.4855], ["O", "4d", 0.17, 0.3905, 0.9613], ["O", "4d", 0.1846, 0.669, 0.2521]], "relaxed_in": "r²SCAN", "starting_structure": "a calculated one from the Materials Cloud three-dimensional crystals database, as copied in the data set Massive Atomic Diversity"}, "values": {"refractive_index_at_long_wavelengths": 1.69, "electronic_permittivity": 2.86, "refractive_index_at_589_nm": 1.73, "refractive_index_at_589_nm_by_polarisation": {"across c": 1.67, "along c": 1.83}, "birefringence_at_long_wavelengths": 0.124, "birefringence_at_589_nm": 0.158, "abbe_number": 24, "onset_of_direct_absorption_at_1_per_μm_eV": 3.91, "onset_above_band_gap_eV": 0.31, "onset_of_direct_absorption_at_10_per_μm_eV": 4.14, "direct_absorption_at_589_nm_per_μm": 0, "efficiency_of_an_ideal_solar_cell_0.5_μm_thick_by_direct_absorption_percent": 0.2}, "ground_state": {"method": "r²SCAN", "program": "dft", "energy_above_hull_meV_per_atom": 3, "magnetic_order": "antiferromagnetic"}, "notes_on_the_results": {"notes": ["Every transition is moved up by 2.37 eV, which makes the least direct gap 3.61 eV, as in HSE06. The band gap in HSE06 is 3.59 eV, and without phonons nothing is absorbed between the two.", "The transition across r²SCAN's least direct gap is forbidden or nearly so: its Kane energy 2|p|²/m is under 0.01 eV. No transition at that point up to 3.0 eV higher has a mean Kane energy of 1 eV.", "Some polarisation reaches 1 per μm at 3.85 eV, and at 4.11 eV all of them do, a spread of 0.25 eV. By axis, it is first reached at 3.85 eV across c and 4.11 eV along c. In between, the strongest absorption falls back to 1.8 per μm, at 4.10 eV.", "Up to 11 eV, the mean ε₂, smoothed, has peaks of 2.7 at 4.2 eV, 1.5 at 5.1 eV and 0.68 at 7.2 eV.", "The shift exceeds the gap that it corrects, so the strength of the absorption near the edge is uncertain. Where that absorption is strong, the index is uncertain too, even at long wavelengths. In a magnet one shift for all transitions is crude, and those within an ion's own shell, which colour many such crystals, are missing. Local fields, which are strong in a molecule or a molecular ion, would lower the index most along its bonds, and can halve the birefringence.", "The remaining notes are on the crystal's structure and ground state.", "The crystal's relaxation began in space group P4_2/m with 30 atoms in the primitive cell, and didn't keep that symmetry.", "A non-collinear magnetic order, of which none was calculated, is likely to be lower.", "Without a U, the gap in r²SCAN of a compound with moments on an open d shell can be several times too narrow."]}, "run_times": {"this_property": ["HSE06 single point with band energies (60 atoms, 8 k-points, bands at 3 k-points, spin-polarised): 83 s on 32 vCPUs (AMD EPYC).", "r²SCAN single point with independent-particle optics, 2 runs (60 atoms, 64 k-points, spin-polarised): 2.8 min (1 k-point for the optics, 74 empty bands) and 65 min (159 empty bands) on 16 vCPUs (AMD EPYC).", "Together these used 19 vCPU-hours."]}}